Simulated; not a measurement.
{"formula": "KAcTe4", "space_group": "P4/nbm", "property": "Bader charges", "method": {"name": "r²SCAN+rVV10, with Bader's analysis of the density", "program": "our DFT code", "known_error": "In our tests on over 100 crystals, our DFT code's and VASP's mean charges of an element differed by 0.01 e in the median, and by about 0.3 e at most, in perchlorates, where our DFT code's match a calculation with all the electrons."}, "notes": ["A Bader charge is not an oxidation state: in a salt it's usually smaller, and in an alloy it also counts how the atoms share the space.", "Our own script averages the atoms' charges, and gives any maximum of the density on a bond between two like atoms of a non-metal or metalloid to those atoms.", "The values leave out spin–orbit coupling.", "The remaining notes are on the crystal's structure and ground state.", "Without spin–orbit coupling, a narrow gap in r²SCAN+rVV10 of a compound of Sb, Te, Hg or Tl can be too wide as well as too narrow."], "structure": {"origin_choice": 2, "cell": {"a": 7.095, "c": 8.848}, "sites": [["K", "2a", 0.25, 0.25, 0], ["Ac", "2b", 0.25, 0.25, 0.5], ["Te", "8m", 0.111, 0.889, 0.2689]], "relaxed_in": "r²SCAN+rVV10", "starting_structure": "a calculated one from the Alexandria database"}, "values": {"mean_charges_e": {"K": 0.8, "Ac": 1.87, "Te": -0.67}, "mean_basin_volumes_Å3": {"K": 22.3, "Ac": 26.5, "Te": 43.5}}, "ground_state": {"method": "r²SCAN+rVV10", "program": "our DFT code", "energy_above_hull_meV_per_atom": 10, "magnetic_order": "none"}, "run_times": {"this_property": ["Our DFT code, r²SCAN+rVV10 single point with Bader charges (12 atoms, 96 k-points): 84 s on 4 vCPUs (Intel Xeon)."]}}